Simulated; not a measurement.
{"formula": "Rb4CeDy3S8", "space_group": "R-3m", "property": "magnetic ground state among collinear orders", "method": {"name": "r²SCAN+rVV10", "program": "our DFT code", "known_error": "On compounds of Ce, Yb and the actinides in our tests, it told rightly whether a magnet has a net moment or is an antiferromagnet in 29 of 41, and gave moments to 30 of 43 that have no magnetic order. Its competing phases and elements may have used any of our builds. Put on one zero, their energies agreed within 0.13 meV per atom in nine of ten, but about one magnetic run in fifty ended in another state."}, "notes": ["The moments are spins alone, and a site's is that within a sphere whose radius is about 0.4 of its atom's shortest bond.", "Dy is calculated as trivalent, with its 4f electrons held in the core, so their moment and levels are left out. Its PAW file is pslibrary's, regenerated with an added f projector that was set by agreement with VASP.", "r²SCAN leaves the 4f electron of trivalent Ce at the Fermi level, which can make an insulator a metal. A partly filled 4f shell has several states in r²SCAN, and a calculation can end in one that is up to 0.1 eV per atom above the lowest.", "Beside the open 4f shell of trivalent Ce, Eu or Yb, the gap in r²SCAN+rVV10 usually opens at the 4f levels, and was 4 to 8 times too narrow in our tests on five oxides.", "The moment on Ce is the spin alone, without the orbital moment, which opposes the spin and is usually larger."], "caution": "Some of these results are doubtful; see the notes after them.", "structure": {"cell": {"a": 8.176, "c": 22.825}, "sites": [["Rb", "3a", 0, 0, 0], ["Rb", "9e", 0.5, 0, 0], ["Ce", "3b", 0, 0, 0.5], ["Dy", "9d", 0.5, 0, 0.5], ["S", "6c", 0, 0, 0.231], ["S", "18h", 0.1621, 0.8379, 0.1015]], "relaxed_in": "r²SCAN+rVV10", "starting_structure": "a calculated one from the Alexandria database"}, "values": {"magnetic_order_without_the_4f_moments_of_Dy": "ferromagnetic", "kind_of_order_is_decided_in_this_method": false, "net_moment_without_the_4f_moments_of_Dy_μB_per_formula_unit": 1.0, "magnetisation_without_the_4f_moments_of_Dy_T": 0.026, "site_moments_without_the_4f_moments_of_Dy_μB": {"Ce": 0.99}, "list_of_orders": [{"order": "spins opposed in 2/3 of the Ce–Ce pairs at 8.18 Å and 1/3 at 8.95 Å", "energy_meV_per_magnetic_atom": -2.8}, {"order": "spins opposed in 2/3 of the Ce–Ce pairs at 8.18 Å and 2/3 at 8.95 Å", "energy_meV_per_magnetic_atom": -2.8}, {"order": "spins opposed in none of the Ce–Ce pairs at 8.18 Å and all at 8.95 Å", "energy_meV_per_magnetic_atom": -2.7}, {"order": "parallel spins", "energy_meV_per_magnetic_atom": 0}]}, "ground_state": {"method": "r²SCAN+rVV10", "program": "our DFT code", "energy_above_hull_meV_per_atom": 6}, "notes_on_the_results": {"notes": ["By their coarse meshes of k-points, the list's energies can be several meV off.", "The magnetic order is undecided, since the lowest states are too close to rank with confidence. One of them has opposed spins and no net moment, and the values are for another.", "No state is clearly lower than this one, of those found from five collinear starts. The list's distances and energies, per Ce, are from rougher runs with fewer k-points, on the structure relaxed from parallel spins. With the full k-points, and relaxed only where that promised a gain, the best other state lies 0.1 meV per Ce lower. That is so slight that parallel spins are shown by convention. The list leaves out the state without moments, which lies at +645."]}}